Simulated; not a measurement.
{"formula": "ZrFe4P2", "space_group": "P4_2/mnm", "property": "optical response and colour of a metal", "method": {"name": "r²SCAN", "program": "dft", "known_error": "In our tests on 21 metals, its reflectance near 633 nm missed the measured one by 4 percentage points in the median, but by 19 to 28 in copper, TiN and AuAl₂, and in an earlier test by 38 in VN."}, "notes": ["The spectrum is that of independent particles, without local fields or spin–orbit coupling. The free electrons' damping isn't calculated, but taken as 0.1 eV. The transitions between bands are smeared by 0.1 eV, and their lifetimes, which would smooth peaks and dips, are left out.", "A reflectance is a flat surface's at normal incidence, and the colour is that of its mirror reflection in daylight. They and ε are means over polarisations. The film is free-standing and has that mean ε, and the sunlight is AM1.5G. The sphere is far smaller than the wavelength, and a value for a range is a mean over photon energy.", "These are the figures of the magnetic order that is given, and can change much with that order. The plasma energy and colour can be far off if the moments are false.", "The lowest plasmon is taken as the first energy at which ε₁ rises through zero with an ε₂ under 2, or under 5 if that zero is sharp. The strongest peak of energy loss can lie far higher. Over 8 eV ε₁ often grazes zero, so the plasmon can be many eV wide, and another zero could have counted. Its energy hasn't been tested against measurement.", "The remaining notes are on the crystal's structure and ground state.", "r²SCAN can give a metal moments that are too large, or that the real one lacks, and can choose the wrong order."], "structure": {"cell": {"a": 7.03, "c": 3.636}, "sites": [["Zr", "2a", 0, 0, 0], ["Fe", "8i", 0.1597, 0.5898, 0], ["P", "4f", 0.289, 0.289, 0]], "relaxed_in": "r²SCAN", "starting_structure": "a calculated one from the Materials Project"}, "values": {"unscreened_plasma_energy_of_free_electrons_eV": 3.06, "least_unscreened_plasma_energy_over_polarisations_eV": 2.82, "polarisation_of_plasmon_and_onset": "along c", "lowest_plasmon_eV": 20.18, "interband_onset_eV": null, "reflectance_percent": {"450 nm": 51, "550 nm": 50, "633 nm": 51, "650 nm": 51}, "permittivity_at_633_nm": {"ε1": 2.0, "ε2": 18}, "interband_ε2": {"0.5 eV": 75, "0.75 eV": 45, "1 eV": 38, "1.25 eV": 30, "1.5 eV": 24, "2 eV": 18, "3 eV": 14, "5 eV": 9.1}, "colour_CIELAB": {"L*": 76, "a*": 0, "b*": -1, "C*": 1}, "sunlight_absorbed_by_an_opaque_piece_percent": 43, "daylight_through_a_10_nm_film_percent": 24, "width_of_hyperbolic_range_eV": 0.0, "absorption_of_a_small_sphere_in_water_um2_per_um3": {"400 to 700 nm": 15, "700 to 1350 nm": 5.4}, "mean_interband_ε2_from_800_to_2500_nm": 39}, "ground_state": {"method": "r²SCAN", "program": "dft", "energy_above_hull_meV_per_atom": 0, "magnetic_order": "ferromagnetic"}, "notes_on_the_results": {"notes": ["The DFT code found the electrons' ground state again for the spectrum, with its own PAW datasets, at the structure that an earlier build had relaxed. The spectrum's ε₁ includes, at each photon energy, the part from the empty bands above those that are summed, and from the atoms' cores where their datasets allow that.", "The free electrons' plasma energy is 3.06 eV (2.8 across c and 3.5 along c). The plasmon is given for light polarised along c, where the crystal conducts best. That polarisation's ε₁ first rises through zero at 1.96 eV, but with an ε₂ of 15 that is too damped to count as a plasmon. The lowest zero that is sharp, or has little loss, is the plasmon at 20.18 eV.", "For light polarised along c, the ε₂ of the transitions between bands is already over 1 at 0.3 eV, the lowest energy that is looked at, so no onset is given. A clear window, in which it stays under 1 just above the plasmon, is looked for only where the plasmon lies under 5 eV.", "At 633 nm, depending on the polarisation, it reflects 51% across c and 49% along c, a contrast of 2 points.", "The absorption of a small sphere of it in water has no strong, clear peak between 0.5 and 5 eV, but rises to 47 μm² per μm³ by 5 eV. The sphere's plasmon needs ε₁ near −3.5 and a small ε₂.", "From 2.57 eV to 3.78 eV, ε₁ is negative for one polarisation and positive for another, and that is the widest of several such stretches. But to count as hyperbolic it has to be larger in size than ε₂ in both, and no such range is 0.05 eV wide. Within that stretch it comes nearest at 3.50 eV, where ε is −1.2 + 11i across c and 1.2 + 11i along c."]}, "run_times": {"this_property": ["r²SCAN single point with independent-particle optics (14 atoms, 450 k-points, 107 empty bands, k·p interpolation between 225 of the k-points, spin-polarised): 2.0 min on 16 vCPUs (Intel Xeon)."]}}